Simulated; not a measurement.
{"formula": "SiO2", "space_group": "P-1", "property": "relaxed structure and formation energy", "method": {"name": "r²SCAN", "program": "dft", "known_error": "On oxides and halides in our tests, it missed measured formation enthalpies by 0.07 eV per atom and volumes by 1% on average. Its competing phases and elements may have used any of our builds. Put on one zero, their energies agreed within 0.13 meV per atom in nine of ten, but about one magnetic run in fifty ended in another state."}, "notes": ["A learned potential took the relaxation's first steps, and DFT finished it. No distortion of lower symmetry was looked for, except any that an order of spins or orbitals brings, so the crystal may be unstable against one.", "The hull is built from a list of measured and predicted phases of these elements, in the same method. Most of those were relaxed by a learned potential and then loosely by DFT, which in a few left the potential's cell as it was.", "A label such as Si1 counts that element's sites, in the structure's order.", "The formation energy is relative to diamond Si and O₂ molecules.", "The gap in r²SCAN is typically 20 to 30% too narrow, by our tests."], "values": {"formation_energy_eV_per_atom": -3.006, "energy_above_hull_meV_per_atom": 16, "cohesive_energy_eV_per_atom": 6.46, "band_gap_eV": 6.59, "gap_is_direct": false, "least_direct_gap_eV": 6.6, "density_g_per_cm3": 1.76, "volume_Å3_per_atom": 18.86, "magnetic_order": "none", "dimensions_of_bonding": 3, "is_polar": false, "nearest_neighbours_Å": {"Si–O": 1.61}, "neighbours": {"Si1, Si2, Si3, Si4, Si5, Si6, Si7 and Si8": "4 O at 1.61 to 1.62 Å [SiO₄ tetrahedron]", "O1, O2, O3, O4, O5, O6, O8, O10, O11, O13, O14 and O16": "2 Si at 1.61 to 1.62 Å (143 to 166° apart)", "O7, O9, O12 and O15": "2 Si at 1.61 to 1.62 Å (136 to 140° apart)"}, "shortest_distances_of_other_pairs_Å": {"Si–Si": 2.99}, "lowest_mixture_of_other_formulas": [{"formula": "Si6O13", "space_group": "C2/m", "share_of_atoms": 0.745, "formation_energy_eV_per_atom": -2.693, "structure_is_from": "the Materials Project"}, {"formula": "Si5O8", "space_group": "P1", "share_of_atoms": 0.255, "formation_energy_eV_per_atom": -2.453, "structure_is_from": "the Materials Project"}], "energy_above_that_mixture_meV_per_atom": -374}, "measured": ["Measured on SiO2 (phase not stated): band gap 9.0 eV (indirect).", "Measured on SiO2 (amorphous, fused silica): band gap 9.0 eV (298 K).", "Measured on SiO2 (phase not stated): cohesive energy 433 kcal/mol.", "Measured on SiO2 (phase not stated): cohesive energy 1864.9 kJ/mol (298 K).", "Measured on SiO2 (phase not stated): cohesive energy 445.8 kcal/mol (crystalline).", "Measured on SiO2 (amorphous, fused quartz): density 2200 kg/m³ (298 K).", "Measured on SiO2 (hexagonal): density 2650 kg/m³ (298 K).", "Measured on SiO2 (hexagonal quartz-like): density 2.65 g/cm³.", "Measured on SiO2 (alpha quartz, P3121): formation enthalpy -910.94 kJ/mol, or -3.1471 eV/atom.", "Measured on SiO2 (alpha, P3121): formation enthalpy -3.1471 eV/atom (298 K).", "Measured on SiO2 (P3121): formation enthalpy -910.9 kJ/mol (298 K, Kubaschewski thermochemical tables).", "Measured on SiO2 (P42/mnm): optical gap 8.75 eV (single crystal, 290 K, optical absorption threshold).", "Measured on SiO2 (P3221): optical gap 8.5 eV (the onset of absorption, not the exciton's peak, at 80 K, by optical absorption, on a single crystal).", "Measured on SiO2 (P3221): volume 12.57 Å³/atom (diffraction).", "Measured on SiO2 (P3121): volume 12.58 Å³/atom (diffraction).", "Measured on SiO2 (P3121): volume 12.62 Å³/atom (diffraction)."], "structure": {"cell": {"a": 5.032, "b": 12.697, "c": 14.832, "alpha": 103.11, "beta": 91.11, "gamma": 100.7}, "sites": [["Si", "2i", 0.1125, 0.097, 0.1444], ["Si", "2i", 0.1384, 0.1469, 0.9427], ["Si", "2i", 0.2225, 0.5282, 0.3913], ["Si", "2i", 0.2284, 0.5822, 0.8704], ["Si", "2i", 0.2994, 0.7154, 0.0724], ["Si", "2i", 0.3289, 0.7824, 0.7717], ["Si", "2i", 0.341, 0.5578, 0.1988], ["Si", "2i", 0.3392, 0.6112, 0.5965], ["O", "2i", 0.0174, 0.7586, 0.0744], ["O", "2i", 0.0179, 0.0318, 0.8704], ["O", "2i", 0.0524, 0.8291, 0.7829], ["O", "2i", 0.0946, 0.4584, 0.1505], ["O", "2i", 0.0992, 0.5223, 0.6245], ["O", "2i", 0.1011, 0.1331, 0.0473], ["O", "2i", 0.2873, 0.6168, 0.49], ["O", "2i", 0.2972, 0.617, 0.9812], ["O", "2i", 0.3173, 0.5885, 0.3098], ["O", "2i", 0.3343, 0.6674, 0.1625], ["O", "2i", 0.331, 0.6876, 0.828], ["O", "2i", 0.3533, 0.7319, 0.6627], ["O", "2i", 0.3768, 0.427, 0.3903], ["O", "2i", 0.3778, 0.4828, 0.8253], ["O", "2i", 0.4203, 0.1178, 0.1867], ["O", "2i", 0.4558, 0.1826, 0.9276]], "relaxed_in": "r²SCAN", "before_relaxation": {"source": "a calculated one from the Materials Project", "space_group": "P-1", "cell": {"a": 5.017, "b": 12.68, "c": 14.825, "alpha": 103.14, "beta": 90.94, "gamma": 100.65}, "sites": [["Si", "2i", 0.1183, 0.098, 0.1441], ["Si", "2i", 0.1449, 0.1454, 0.9412], ["Si", "2i", 0.2209, 0.5274, 0.3912], ["Si", "2i", 0.2288, 0.5827, 0.8717], ["Si", "2i", 0.2939, 0.7174, 0.0743], ["Si", "2i", 0.3255, 0.7817, 0.7715], ["Si", "2i", 0.3405, 0.5574, 0.1977], ["Si", "2i", 0.3408, 0.6122, 0.5957], ["O", "2i", 0.0092, 0.7594, 0.076], ["O", "2i", 0.0188, 0.0301, 0.87], ["O", "2i", 0.0448, 0.8258, 0.7838], ["O", "2i", 0.095, 0.4577, 0.1488], ["O", "2i", 0.1021, 0.5224, 0.6241], ["O", "2i", 0.1108, 0.1332, 0.0464], ["O", "2i", 0.2868, 0.6176, 0.4892], ["O", "2i", 0.2971, 0.6204, 0.9824], ["O", "2i", 0.3182, 0.5857, 0.3087], ["O", "2i", 0.3288, 0.6682, 0.1636], ["O", "2i", 0.3333, 0.686, 0.8266], ["O", "2i", 0.3527, 0.7327, 0.6623], ["O", "2i", 0.3735, 0.4257, 0.3919], ["O", "2i", 0.3769, 0.4819, 0.8285], ["O", "2i", 0.4263, 0.1173, 0.1864], ["O", "2i", 0.4627, 0.1791, 0.9243]]}}, "notes_on_the_results": {"notes": ["Through its 4 O, each Si shares corners with 4 Si (Si–O–Si 136 to 166°).", "The crystal lies 16 meV per atom above another structure of this formula, a measured one (COD 9005017) in space group P3_221. That structure has a formation energy of −3.021 eV per atom and 12.6 Å³ per atom, and is listed with 9 atoms in its primitive cell. On its own mesh of k-points, that structure's gap is 6.6 eV in r²SCAN.", "No moments survive from a start with parallel spins.", "The band gap is indirect, from the zone-boundary point k = (0, 0.5, −0.5) to Γ. At their nearest, the two edges' k-points lie 0.30 Å⁻¹ apart. The least direct gap lies at Γ. Here k is in the reciprocal axes of the conventional cell."]}, "run_times": {"relaxation_and_ground_state": ["The learned potential PET-MAD, first guess at the structure, which DFT may not use (48 atoms): 30 s on 4 vCPUs (AMD EPYC).", "r²SCAN single point, 2 runs (48 atoms): 22 s (16 k-points, spin-polarised) and 24 s (48 k-points) on 16 vCPUs (AMD EPYC).", "r²SCAN relaxation (48 atoms, 16 k-points, 5 steps): 26 s on 16 vCPUs (AMD EPYC).", "r²SCAN single point with band energies, 2 runs (48 atoms, 16 k-points): 23 s (bands at 29 k-points) and 62 s (bands at 86 k-points) on 16 vCPUs (AMD EPYC).", "Together these used 44 vCPU-minutes."]}}